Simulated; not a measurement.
{"formula": "Sn3SbAs2", "space_group": "Fmm2", "property": "optical response and colour of a metal", "method": {"name": "r²SCAN+rVV10", "program": "dft", "known_error": "In our tests on 21 metals, its reflectance near 633 nm missed the measured one by 4 percentage points in the median, but by 19 to 28 in copper, TiN and AuAl₂, and in an earlier test by 38 in VN."}, "notes": ["The spectrum is that of independent particles, without local fields or spin–orbit coupling. The free electrons' damping isn't calculated, but taken as 0.1 eV. The transitions between bands are smeared by 0.1 eV, and their lifetimes, which would smooth peaks and dips, are left out.", "A reflectance is a flat surface's at normal incidence, and the colour is that of its mirror reflection in daylight. They and ε are means over polarisations. The film is free-standing and has that mean ε, and the sunlight is AM1.5G. The sphere is far smaller than the wavelength, and a value for a range is a mean over photon energy.", "The lowest plasmon is taken as the first energy at which ε₁ rises through zero with an ε₂ under 2, or under 5 if that zero is sharp. The strongest peak of energy loss can lie far higher. Over 8 eV ε₁ often grazes zero, so the plasmon can be many eV wide, and another zero could have counted. Its energy hasn't been tested against measurement."], "values": {"unscreened_plasma_energy_of_free_electrons_eV": 6.52, "least_unscreened_plasma_energy_over_polarisations_eV": 2.77, "polarisation_of_plasmon_and_onset": "along a", "lowest_plasmon_eV": 15.38, "interband_onset_eV": null, "reflectance_percent": {"450 nm": 70, "550 nm": 68, "633 nm": 63, "650 nm": 62}, "permittivity_at_633_nm": {"ε1": 1.4, "ε2": 36}, "interband_ε2": {"0.5 eV": 40, "0.75 eV": 12, "1 eV": 8.9, "1.25 eV": 14, "1.5 eV": 24, "2 eV": 36, "3 eV": 18, "5 eV": 7.1}, "colour_CIELAB": {"L*": 86, "a*": -2, "b*": -2, "C*": 3}, "sunlight_absorbed_by_an_opaque_piece_percent": 35, "daylight_through_a_10_nm_film_percent": 13, "width_of_hyperbolic_range_eV": 0.44, "absorption_of_a_small_sphere_in_water_um2_per_um3": {"400 to 700 nm": 7.6, "700 to 1350 nm": 3.6}, "mean_interband_ε2_from_800_to_2500_nm": 16}, "structure": {"cell": {"a": 5.759, "b": 17.122, "c": 6.389}, "sites": [["Sn", "4a", 0, 0, 0], ["Sn", "8c", 0, 0.1726, 0.4673], ["Sb", "4a", 0, 0, 0.5514], ["As", "8c", 0, 0.1675, 0.0449]], "relaxed_in": "r²SCAN+rVV10", "starting_structure": "a calculated one from the Alexandria database"}, "ground_state": {"method": "r²SCAN+rVV10", "program": "dft", "energy_above_hull_meV_per_atom": 22, "magnetic_order": "none"}, "notes_on_the_results": {"notes": ["The free electrons' plasma energy is 6.52 eV (8.0 along a, 7.4 along b and 2.8 along c). The plasmon is given for light polarised along a, where the crystal conducts best. With the transitions between bands, the lowest plasmon lies at 15.38 eV, where that polarisation's ε₁ rises through zero and ε₂, with the free electrons' part, is 0.24.", "Up to 8 eV, the mean ε₂ of the transitions between bands has a local peak of 36 at 2.0 eV. For light polarised along a, the ε₂ of the transitions between bands is already over 1 at 0.3 eV, the lowest energy that is looked at, so no onset is given. A clear window, in which it stays under 1 just above the plasmon, is looked for only where the plasmon lies under 5 eV.", "At 633 nm, by axis, ε is −9.6 + 43i along a, −10 + 48i along b and 24 + 17i along c. Depending on the polarisation, it reflects 69% along a, 70% along b and 50% along c, a contrast of 21 points by the unrounded values.", "The absorption of a small sphere of it in water has no strong, clear peak between 0.5 and 5 eV, but rises to 75 μm² per μm³ by 5 eV. The sphere's plasmon needs ε₁ near −3.5 and a small ε₂.", "From 0.76 eV to 1.20 eV the crystal is hyperbolic: ε₁ is negative for one polarisation and positive for another, and in both larger in size than ε₂. The loss matters least at 1.04 eV, where ε is −29 + 16i along a, −37 + 15i along b and 17 + 7.0i along c. Its lower end is set by the positive ε₁, and just beyond it ε is 7.4 + 7.8i along c. Its upper end is set by the negative ε₁, and just beyond it ε is −15 + 17i along b."]}, "run_times": {"this_property": ["r²SCAN+rVV10 single point with independent-particle optics (6 atoms, 384 k-points, 192-point k-mesh for the optics, 89 bands, k·p interpolation between the k-points): 82 s on 4 vCPUs (AMD EPYC)."]}}